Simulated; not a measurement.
{"formula": "Sr2FeAlO6", "space_group": "P4/mmm", "property": "phonon spectrum", "method": {"name": "harmonic phonons by finite displacements in r²SCAN+U", "program": "The DFT code for the forces and phonopy 4.13 for the interpolation, with our own scripts for the force constants and sums", "known_error": "In our tests on crystals that r²SCAN makes magnetic metals, the highest optical frequency at Γ, without any longitudinal shift, was typically 4% from the measured one and at worst 19% (12 crystals), but it gave a stable ferromagnet (hcp Co) a large imaginary mode in two programs."}, "notes": ["The force constants are from frozen waves at 6 distinct wavevectors, on a superlattice that is at least 7 Å across.", "The electrons are smeared by 0.15 eV, which weakens any anomaly that comes from the Fermi surface.", "On a superlattice under 10 Å across the displacements may be off by 5% or more, since it has few of the long waves on which they rest.", "The sums over the modes are given whether or not the crystal survives to each temperature, and leave out anharmonicity, thermal expansion, the electrons' part and the spins' part.", "The k-points can move a metal's low modes far: in our tests a denser mesh raised one by half in one metal, and made a large imaginary one real in another.", "An instability that the Fermi surface causes between the calculated wavevectors could be missed, as could a weak one to a uniform strain.", "The Debye temperature is that of a Debye spectrum with the same mean frequency, and can lie far from the usual one, which rests on the sound waves.", "The dispersion's lines are in the reciprocal axes of the conventional cell, and run from Γ up to the wave that doubles the primitive cell. A point with * is interpolated, which is least sure for the lowest branches, and can make a real mode imaginary. On a superlattice under 10 Å across, a low mode with * can be off by half or more, as one was in our test of HfVGe.", "The remaining notes are on the crystal's structure and ground state.", "r²SCAN+U can choose the wrong magnetic order, or give one to a crystal that really has none."], "caution": "Some of these results are doubtful; see the notes after them.", "structure": {"cell": {"a": 3.811, "c": 7.618}, "sites": [["Sr", "2g", 0, 0, 0.2532], ["Fe", "1c", 0.5, 0.5, 0], ["Al", "1d", 0.5, 0.5, 0.5], ["O", "2e", 0, 0.5, 0.5], ["O", "2f", 0, 0.5, 0], ["O", "2h", 0.5, 0.5, 0.2433]], "relaxed_in": "r²SCAN+U (U = 2.5 eV on Fe)", "starting_structure": "a calculated one, made by putting other elements into a structure from the Materials Project or the Crystallography Open Database and relaxing it with the learned potential PET-OMat"}, "values": {"has_imaginary_modes": false, "highest_frequency_cm-1": 714, "optical_frequencies_at_gamma_cm-1": [126, 126, 156, 175, 175, 186, 210, 210, 260, 260, 289, 289, 291, 296, 321, 321, 325, 336, 400, 400, 413, 548, 548, 562, 600, 600, 635], "frequencies_at_zone_boundary_cm-1": {"Z": [90, 90, 94, 94, 117, 133, 175, 175, 200, 210, 210, 257, 257, 262, 288, 288, 290, 320, 320, 332, 367, 386, 401, 401, 536, 550, 550, 600, 600, 602], "M": [109, 124, 136, 136, 143, 143, 160, 160, 161, 211, 263, 288, 288, 333, 333, 333, 347, 349, 349, 395, 395, 418, 433, 437, 437, 450, 485, 523, 577, 703], "A": [110, 140, 148, 151, 151, 152, 152, 174, 174, 210, 237, 237, 286, 329, 329, 341, 344, 375, 375, 413, 413, 419, 419, 424, 431, 468, 481, 482, 567, 714], "X": [124, 127, 127, 140, 141, 155, 156, 181, 200, 260, 283, 294, 304, 305, 315, 330, 333, 337, 338, 364, 371, 390, 420, 437, 468, 469, 529, 580, 603, 616], "R": [124, 126, 132, 133, 140, 141, 185, 191, 224, 244, 272, 283, 286, 288, 306, 315, 347, 360, 363, 370, 382, 382, 433, 441, 442, 460, 532, 579, 584, 623]}, "dispersion_cm-1": {"(ζ, 0, 0)": {"ζ = 0": [0, 0, 0, 126, 126, 156, 175, 175, 186, 211, 211, 260, 260, 289, 289, 291, 296, 321, 321, 325, 336, 400, 400, 413, 548, 548, 562, 600, 600, 635], "ζ = 1/4*": [92, 93, 125, 126, 130, 141, 180, 191, 215, 224, 239, 259, 280, 296, 297, 303, 322, 327, 329, 346, 375, 390, 392, 437, 491, 531, 539, 591, 611, 620], "ζ = 1/2": [124, 127, 127, 140, 141, 155, 156, 181, 200, 260, 283, 294, 304, 305, 315, 330, 333, 337, 338, 364, 371, 390, 420, 437, 468, 469, 529, 580, 603, 616]}, "(ζ, ζ, 0)": {"ζ = 0": [0, 0, 0, 126, 126, 156, 175, 175, 186, 211, 211, 260, 260, 289, 289, 291, 296, 321, 321, 325, 336, 400, 400, 413, 548, 548, 562, 600, 600, 635], "ζ = 1/4*": [104, 114, 129, 139, 144, 149, 198, 202, 202, 229, 232, 243, 261, 312, 320, 327, 330, 341, 354, 361, 368, 415, 419, 430, 470, 489, 520, 547, 607, 655], "ζ = 1/2": [109, 124, 136, 136, 143, 143, 160, 160, 161, 211, 263, 288, 288, 333, 333, 333, 347, 349, 349, 395, 395, 418, 433, 437, 437, 450, 485, 523, 577, 703]}, "(0, 0, ζ)": {"ζ = 0": [0, 0, 0, 126, 126, 156, 175, 175, 186, 211, 211, 260, 260, 289, 289, 291, 296, 321, 321, 325, 336, 400, 400, 413, 548, 548, 562, 600, 600, 635], "ζ = 1/4*": [50, 50, 74, 118, 118, 147, 175, 175, 191, 210, 210, 259, 259, 285, 288, 288, 291, 320, 320, 334, 340, 400, 400, 404, 549, 549, 550, 600, 600, 619], "ζ = 1/2": [90, 90, 94, 94, 117, 133, 175, 175, 200, 210, 210, 257, 257, 262, 288, 288, 290, 320, 320, 332, 367, 386, 401, 401, 536, 550, 550, 600, 600, 602]}}, "density_of_states": {"bin_width_cm-1": 40, "percent_of_modes": [0, 1, 4, 16, 6, 7, 8, 7, 13, 9, 7, 5, 3, 4, 4, 3, 1, 1]}, "mean_frequency_cm-1": 319, "mean_frequency_by_element_cm-1": {"Sr": 140, "Fe": 297, "Al": 342, "O": 379}, "debye_temperature_of_the_mean_frequency_K": 612, "widest_gap_cm-1": 0, "zero_point_energy_meV_per_atom": 59.4, "vibrational_free_energy_meV_per_atom": {"50 K": 59, "100 K": 58, "200 K": 49, "298 K": 33, "600 K": -56, "1000 K": -230}, "vibrational_entropy_J_per_K_mol_atoms": {"50 K": 0.8, "100 K": 4.2, "200 K": 12.6, "298 K": 19.9, "600 K": 35.4, "1000 K": 47.7}, "isochoric_heat_capacity_J_per_K_mol_atoms": {"50 K": 2.3, "100 K": 8.0, "200 K": 16.3, "298 K": 20.1, "600 K": 23.5, "1000 K": 24.4}, "isochoric_specific_heat_at_298_K_J_per_g_K": 0.569, "mean_on_site_force_constant_N_per_m": {"Sr": 109, "Fe": 326, "Al": 198, "O": 153}, "rms_displacement_along_one_axis_at_298_K_Å": {"Sr": 0.072, "Fe": 0.053, "Al": 0.062, "O": 0.079}, "rms_displacement_along_one_axis_at_0_K_Å": {"Sr": 0.038, "Fe": 0.034, "Al": 0.045, "O": 0.057}, "rms_displacement_by_axis_at_298_K_Å": {"Sr": {"c": 0.072, "perpendicular to c": 0.072}, "Fe": {"c": 0.052, "perpendicular to c": 0.054}, "Al": {"c": 0.065, "perpendicular to c": 0.061}, "O": {"c": 0.078, "perpendicular to c": 0.08}}}, "ground_state": {"method": "r²SCAN+U", "program": "dft", "energy_above_hull_meV_per_atom": 42, "magnetic_order": "ferromagnetic"}, "notes_on_the_results": {"notes": ["The zone's boundary is listed only where a wave doubles the cell. The softest mode there has 63% of its kinetic energy on Sr, 21% on Fe and 16% on O, and moves the atoms mostly perpendicular to c.", "The spectrum has no gap wider than 6 cm⁻¹.", "It's calculated as a metal, without LO–TO splitting, so if the real crystal has a gap, the top of each band of modes may be too low.", "The forces are those of its calculated ferromagnetic order at 0 K.", "The remaining notes are on the crystal's structure and ground state.", "The crystal comes out as a metal with its U, which suits insulators: a U favours moments, and an order of charges or orbitals that would open a gap can be missed."]}, "run_times": {"this_property": ["r²SCAN+U single point (10 atoms, 512 k-points, spin-polarised): 32 s on 4 vCPUs (AMD EPYC).", "r²SCAN+U single point, 33 runs (spin-polarised): from 32 s (10 atoms, 512 k-points) to 2.6 min (20 atoms, 256 k-points) on 16 vCPUs (AMD EPYC), summing to 41 min.", "phonopy, phonon spectrum and thermal properties from given force constants (10 atoms): 2 s on 4 vCPUs (Intel Xeon).", "phonopy, phonon density of states from given force constants (10 atoms): 2 s on 4 vCPUs (Intel Xeon).", "phonopy, phonon dispersion from given force constants (10 atoms): 1 s on 4 vCPUs (Intel Xeon).", "Together these used 11 vCPU-hours."]}}